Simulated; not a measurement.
{"formula": "La4YTe5", "space_group": "I4/m", "property": "orbital make-up of the electronic states", "method": {"name": "r²SCAN+rVV10, with Löwdin's projections of the states", "program": "our DFT code", "known_error": "In our tests on 61 crystals, our DFT code and VASP agreed within 0.05 eV on a centre and 1 point on a share nine times in ten, but another choice of orbitals often changes a share by 10 to 60% of itself, and typically moves a centre by 0.1 eV, or by 0.3 for an early metal's d and 0.7 for a metal's p."}, "notes": ["Our DFT code projects the states on free atoms' orbitals, made orthogonal by Löwdin's method, and our own script averages over energy, so counts and shares are approximate.", "A shell's centre is the mean energy of the middle 80% of its filled states, over all its element's atoms, and its marks are the means around their 10% and 90% points. Its count includes its share of the bonds, so a formally empty shell has one too.", "Energies are from the Fermi level, and states are counted down to −12 eV, or −17 for La 5d, Y 4d, Te 5s and Te 5p. A shell may have gaps between its marks, so its centre is a mean and needn't be a level. Weight in a distant band can pull a mark far out, and the centre too.", "Densities of states are of both spins, and are converged to about 5%, except beside narrow peaks and in dips. Those at the Fermi level are averaged over about 0.1 eV, so beside a steep edge they take in its tail.", "The rest of the states lies in shells that aren't named, such as most elements' outer s, or in no orbital, as between the atoms. Most metals' empty p shells aren't projected on, so their neighbours' counts and shares take in part of that weight.", "The d shells of La and Y are wide enough to take in part of the neighbours' states, so their weight in the filled states and at the Fermi level can be too high.", "The f shell of La is empty in the free atom, so its count is mixed in from other states, and its weight in the filled states and at the Fermi level depends much on the projection.", "These states are calculated without spin–orbit coupling, which would split Te 5p."], "structure": {"cell": {"a": 10.11, "c": 6.406}, "sites": [["La", "8h", 0.195, 0.4057, 0], ["Y", "2a", 0, 0, 0], ["Te", "2b", 0, 0, 0.5], ["Te", "8h", 0.1006, 0.712, 0]], "relaxed_in": "r²SCAN+rVV10", "starting_structure": "a calculated one from the Alexandria database"}, "values": {"filled_shells": {"La 5d": {"electrons_per_atom": 2.2, "centre_eV": null, "lower_mark_eV": null, "upper_mark_eV": -0.3}, "La 4f": {"electrons_per_atom": 0.2, "centre_eV": -1.93, "lower_mark_eV": -4.2, "upper_mark_eV": -0.1}, "Y 4d": {"electrons_per_atom": 2.1, "centre_eV": null, "lower_mark_eV": null, "upper_mark_eV": -0.3}, "Te 5s": {"electrons_per_atom": 1.6, "centre_eV": -12.38, "lower_mark_eV": -12.7, "upper_mark_eV": -12.1}, "Te 5p": {"electrons_per_atom": 4.4, "centre_eV": -4.13, "lower_mark_eV": -5.1, "upper_mark_eV": -3.3}}, "states_at_the_fermi_level_per_eV_per_atom": 0.68, "mean_states_per_eV_per_atom_in_ranges_from_the_fermi_level": {"−1.5 to 0 eV": 0.33, "−0.3 to 0 eV": 0.57, "0 to 0.3 eV": 0.72, "0 to 1.5 eV": 2.3}, "shares_at_the_fermi_level_percent": {"La 5d": 59, "La 4f": 14, "Y 4d": 14, "Te 5p": 6, "the rest": 7}, "states_at_the_fermi_level_per_eV_per_atom_of_its_element": {"La 5d": 1.01, "La 4f": 0.24, "Y 4d": 0.93, "Te 5s": 0.006, "Te 5p": 0.077}}, "ground_state": {"method": "r²SCAN+rVV10", "program": "our DFT code", "energy_above_hull_meV_per_atom": 13, "magnetic_order": "none"}, "notes_on_the_results": {"notes": ["Part of La 5d lies far down, among the s bands, which pull its lower mark down to −8.5 eV, and can pull its centre too, which comes out at −3.05 eV, so neither is given as a value.", "Part of Y 4d lies far down, among the s bands, which pull its lower mark down to −8.5 eV, and can pull its centre too, which comes out at −3.17 eV, so neither is given as a value.", "Within 1.5 eV of the Fermi level the density of states, per eV and atom and averaged over about 0.1 eV, is highest (9.91) at the upper end of that range. Within 1.5 eV of the Fermi level it is lowest (0.082) at the lower end of that range."]}, "run_times": {"this_property": ["Our DFT code, r²SCAN+rVV10 single point with density of states (10 atoms, 7×7×7 k-mesh, 12×12×12 k-mesh for the density of states): 54 s on 16 vCPUs (AMD EPYC)."]}}